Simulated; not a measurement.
{"formula": "LaPdAuSn", "space_group": "P-3m1", "property": "Bader charges", "method": {"name": "r²SCAN, with Bader's analysis of the density", "program": "our DFT code", "known_error": "In our tests on over 100 crystals, our DFT code's and VASP's mean charges of an element differed by 0.01 e in the median, and by about 0.3 e at most, in perchlorates, where our DFT code's match a calculation with all the electrons."}, "notes": ["Sites are numbered by element in the order of the structure's list, and are given only where an element's atoms differ by 0.05 e or more.", "A Bader charge is not an oxidation state: in a salt it's usually smaller, and in an alloy it also counts how the atoms share the space.", "Our own script averages the atoms' charges, and gives any maximum of the density on a bond between two like atoms of a non-metal or metalloid to those atoms.", "Electrons between the atoms, as in an electride, count as an atom's unless the density has a maximum there.", "The values leave out spin–orbit coupling."], "values": {"mean_charges_e": {"La": 1.64, "Pd": -0.75, "Au": -1.0, "Sn": 0.11}, "charges_of_unlike_sites_e": {"Sn1": 0.07, "Sn2": 0.15}, "mean_basin_volumes_Å3": {"La": 21.4, "Pd": 21.2, "Au": 25.7, "Sn": 24.4}}, "structure": {"cell": {"a": 4.715, "c": 9.632}, "sites": [["La", "2d", "1/3", "2/3", 0.2457], ["Pd", "2d", "1/3", "2/3", 0.9318], ["Au", "2d", "1/3", "2/3", 0.606], ["Sn", "1a", 0, 0, 0], ["Sn", "1b", 0, 0, 0.5]], "relaxed_in": "r²SCAN", "starting_structure": "a calculated one from the Open Quantum Materials Database"}, "ground_state": {"method": "r²SCAN", "program": "our DFT code", "energy_above_hull_meV_per_atom": 51, "magnetic_order": "none"}, "run_times": {"this_property": ["Our DFT code, r²SCAN single point with Bader charges (8 atoms, 540 k-points): 22 s on 4 vCPUs (AMD EPYC)."]}}